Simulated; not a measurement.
{"formula": "NiPt2Cu4", "space_group": "P1", "property": "Bader charges", "method": {"name": "r²SCAN, with Bader's analysis of the density", "program": "our DFT code", "known_error": "In our tests on over 100 crystals, our DFT code's and VASP's mean charges of an element differed by 0.01 e in the median, and by about 0.3 e at most, in perchlorates, where our DFT code's match a calculation with all the electrons."}, "notes": ["Sites are numbered by element in the order of the structure's list, and are given only where an element's atoms differ by 0.05 e or more.", "A Bader charge is not an oxidation state: in a salt it's usually smaller, and in an alloy it also counts how the atoms share the space.", "Our own script averages the atoms' charges, and gives any maximum of the density on a bond between two like atoms of a non-metal or metalloid to those atoms.", "Electrons between the atoms, as in an electride, count as an atom's unless the density has a maximum there.", "The values leave out spin–orbit coupling.", "The remaining notes are on the crystal's structure and ground state.", "r²SCAN can give a metal moments that are too large, or that the real one lacks, and can choose the wrong order."], "caution": "The crystal's structure or ground state is in some doubt; see the notes after the results.", "values": {"mean_charges_e": {"Ni": 0.19, "Pt": -0.5, "Cu": 0.2}, "charges_of_unlike_sites_e": {"Ni1": 0.15, "Ni2": 0.22, "Pt1": -0.5, "Pt2": -0.44, "Pt3": -0.56, "Pt4": -0.5, "Cu1": 0.17, "Cu2": 0.24, "Cu3": 0.21, "Cu4": 0.2, "Cu5": 0.18, "Cu6": 0.19, "Cu7": 0.21, "Cu8": 0.24}, "mean_basin_volumes_Å3": {"Ni": 11.0, "Pt": 16.8, "Cu": 10.9}}, "structure": {"cell": {"a": 5.062, "b": 6.181, "c": 6.755, "alpha": 64.25, "beta": 69.33, "gamma": 74.34}, "sites": [["Ni", "1a", 0, 0, 0], ["Ni", "1a", 0.1919, 0.7586, 0.5477], ["Pt", "1a", 0.1423, 0.5805, 0.2736], ["Pt", "1a", 0.6091, 0.4756, 0.4058], ["Pt", "1a", 0.7645, 0.0296, 0.6969], ["Pt", "1a", 0.8597, 0.4242, 0.7267], ["Cu", "1a", 0.0505, 0.1797, 0.2581], ["Cu", "1a", 0.2861, 0.1291, 0.5731], ["Cu", "1a", 0.3288, 0.3267, 0.8449], ["Cu", "1a", 0.4179, 0.7157, 0.8503], ["Cu", "1a", 0.4734, 0.9081, 0.1219], ["Cu", "1a", 0.5671, 0.2752, 0.1471], ["Cu", "1a", 0.7063, 0.8622, 0.424], ["Cu", "1a", 0.9086, 0.6125, 0.9782]], "relaxed_in": "r²SCAN", "starting_structure": "a calculated one from the Alexandria database"}, "ground_state": {"method": "r²SCAN", "program": "our DFT code", "energy_above_hull_meV_per_atom": 81, "magnetic_order": "ferromagnetic", "kind_of_order_is_decided_in_this_method": false}, "notes_on_the_results": {"notes": ["The remaining notes are on the crystal's structure and ground state.", "The magnetic order is undecided, since the lowest states are too close to rank with confidence."]}, "run_times": {"this_property": ["Our DFT code, r²SCAN single point with Bader charges (14 atoms, 576 k-points, spin-polarised): 15 min on 16 vCPUs (Intel Xeon)."]}}